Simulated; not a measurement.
{"formula": "Rb2ZnF4", "space_group": "I4/mmm", "property": "effective masses", "method": {"name": "r²SCAN without spin–orbit coupling or phonons, as the bare bands' conductivity masses, averaged over each edge's carriers at 300 K", "program": "The DFT code and BoltzTraP2 26.3.1", "known_error": "In our tests against HSE06 with spin–orbit coupling, r²SCAN's mean masses were 8% off for the electrons of 12 semiconductors and 13% off for the holes of nine, which were mostly too light."}, "notes": ["A carrier's mass is the harmonic mean over directions.", "The distance to the next band is the least at one k-point, among the states within 0.1 eV of the edge.", "Values are capped at 50 mₑ. A heavier mass is only rough, and the interpolation's noise can make it far too light.", "Coordinates of k are in the reciprocal axes of the conventional cell.", "The remaining notes are on the crystal's structure and ground state.", "The gap of a halide in r²SCAN is typically 25 to 35% too narrow, by our tests."], "values": {"electron_mass_mₑ": 0.49, "electron_masses_by_direction_mₑ": {"in the ab plane": 0.49, "along c": 0.5}, "electron_density_of_states_mass_mₑ": 0.49, "effective_density_of_conduction_states_at_300_K_per_cm3": 8.6e+18, "conduction_bottom_at": "Γ", "distance_to_the_next_conduction_band_eV": 2.78, "hole_mass_mₑ": 1.7, "hole_masses_by_direction_mₑ": {"in the ab plane": 1.1, "along c": "over 50"}, "hole_density_of_states_mass_mₑ": 3.6, "effective_density_of_valence_states_at_300_K_per_cm3": 1.7e+20, "valence_top_at": "zone-boundary point k = (0.5, 0.5, 0)", "distance_to_the_next_valence_band_eV": 0.07}, "structure": {"cell": {"a": 4.131, "c": 13.675}, "sites": [["Rb", "4e", 0, 0, 0.3538], ["Zn", "2a", 0, 0, 0], ["F", "4c", 0, 0.5, 0], ["F", "4e", 0, 0, 0.147]], "relaxed_in": "r²SCAN", "starting_structure": "a calculated one from the Materials Project"}, "ground_state": {"method": "r²SCAN", "program": "dft", "energy_above_hull_meV_per_atom": 0, "magnetic_order": "none"}, "notes_on_the_results": {"notes": ["Holes, whose edge lies at the zone-boundary point k = (0.5, 0.5, 0): 1.13 mₑ in the ab plane and 2500 along c, with a harmonic mean of 1.70. Their density-of-states mass, with all bands and valleys, is 3.63 mₑ. At the edge's own wavevector, the next band lies 0.15 eV lower. Among the states within 0.1 eV of the edge, that vertical distance falls to about 0.07 eV."]}, "run_times": {"this_property": ["r²SCAN single point with band energies, 5 runs (7 atoms, 72 k-points): from 6 s (bands at 1 k-point) to 16 s (bands at 200 k-points) on 4 vCPUs (Intel Xeon), summing to 47 s.", "r²SCAN single point with band energies, 2 runs (7 atoms, 72 k-points, bands at 320 k-points): 8 s each on 16 vCPUs (Intel Xeon).", "BoltzTraP2, band interpolation and Boltzmann transport (7 atoms, 3 bands, 446 irreducible k-points): 15 s on 4 vCPUs (AMD EPYC).", "Together these used 8.4 vCPU-minutes."]}}